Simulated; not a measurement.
{"formula": "Rb2AsF5", "space_group": "Cmcm", "property": "relaxed structure and formation energy", "method": {"name": "r²SCAN", "program": "dft", "known_error": "On oxides and halides in our tests, it missed measured formation enthalpies by 0.07 eV per atom and volumes by 1% on average. Its competing phases and elements may have used any of our builds. Put on one zero, their energies agreed within 0.13 meV per atom in nine of ten, but about one magnetic run in fifty ended in another state."}, "notes": ["A learned potential took the relaxation's first steps, and DFT finished it. No distortion of lower symmetry was looked for, except any that an order of spins or orbitals brings, so the crystal may be unstable against one.", "The hull is built from a list of measured and predicted phases of these elements, in the same method. Most of those were relaxed by a learned potential and then loosely by DFT, which in a few left the potential's cell as it was.", "A label such as Rb1 counts that element's sites, in the structure's order.", "The formation energy is relative to bcc Rb, black As (not its usual form) and F₂ molecules.", "The gap of a halide in r²SCAN is typically 25 to 35% too narrow, by our tests."], "structure": {"cell": {"a": 6.168, "b": 13.564, "c": 6.722}, "sites": [["Rb", "4c", 0, 0.0479, 0.25], ["Rb", "4c", 0, 0.7387, 0.25], ["As", "4c", 0, 0.4024, 0.25], ["F", "4c", 0, 0.2705, 0.25], ["F", "16h", 0.2273, 0.3839, 0.0477]], "relaxed_in": "r²SCAN", "before_relaxation": {"source": "a calculated one, made by putting other elements into a structure from the Materials Project or the Crystallography Open Database and relaxing it with the learned potential PET-OMat", "space_group": "Cmcm", "cell": {"a": 6.374, "b": 14.328, "c": 6.722}, "sites": [["Rb", "4c", 0, 0.0524, 0.25], ["Rb", "4c", 0, 0.7429, 0.25], ["As", "4c", 0, 0.3983, 0.25], ["F", "4c", 0, 0.2709, 0.25], ["F", "16h", 0.2249, 0.3836, 0.0433]]}}, "values": {"formation_energy_eV_per_atom": -2.688, "energy_above_hull_meV_per_atom": 0, "cohesive_energy_eV_per_atom": 3.78, "band_gap_eV": 5.69, "gap_is_direct": false, "least_direct_gap_eV": 5.78, "density_g_per_cm3": 4.03, "volume_Å3_per_atom": 17.57, "magnetic_order": "none", "dimensions_of_bonding": 3, "is_polar": false, "nearest_neighbours_Å": {"As–F": 1.79, "Rb–F": 2.77}, "neighbours": {"Rb1": "9 F (4 at 2.77, 1 at 3.02 and 4 at 3.10 Å)", "Rb2": "12 F at 2.93 to 3.36 Å [distorted RbF₁₂ cuboctahedron]", "As": "5 F (1 at 1.79 and 4 at 1.97 Å)", "F1": "1 As at 1.79 Å and 5 Rb (1 at 3.02, 2 at 3.11 and 2 at 3.36 Å)", "F2": "1 As at 1.97 Å and 4 Rb at 2.77 to 3.10 Å"}, "shortest_distances_of_other_pairs_Å": {"Rb–Rb": 3.6}, "lowest_mixture_of_other_formulas": [{"formula": "RbAsF4", "space_group": "P2_1", "share_of_atoms": 0.75, "formation_energy_eV_per_atom": -2.57, "structure_is_by_analogy": true}, {"formula": "RbF", "space_group": "Fm-3m", "share_of_atoms": 0.25, "formation_energy_eV_per_atom": -2.87, "structure_is_from": "the Materials Project"}], "energy_above_that_mixture_meV_per_atom": -42}, "notes_on_the_results": {"notes": ["Another structure of this formula, one from Alexandria in space group I4mm, lies 28 meV per atom above the crystal.", "The relaxed crystal is itself among the listed phases, one built by analogy with a form of K₂SbF₅.", "No moments survive from a start with parallel spins.", "The band gap is indirect, from a point near k = (0.34, 0, 0) to a point near k = (0, 1, 0.27). The least direct gap lies at a point near k = (0, 1, 0.28). Here k is in the reciprocal axes of the conventional cell."]}, "run_times": {"relaxation_and_ground_state": ["The learned potential PET-MAD, first guess at the structure, which DFT may not use (16 atoms): 14 s on 4 vCPUs (AMD EPYC).", "r²SCAN single point, 2 runs (16 atoms): 19 s (36 k-points, spin-polarised) and 26 s (144 k-points) on 4 vCPUs (Intel Xeon).", "r²SCAN relaxation (16 atoms, 36 k-points, 5 steps): 23 s on 4 vCPUs (Intel Xeon).", "r²SCAN single point with band energies (16 atoms, 36 k-points, bands at 65 k-points): 7 s on 16 vCPUs (Intel Xeon).", "r²SCAN single point with band energies, 2 runs (16 atoms, 36 k-points): 18 s (bands at 13 k-points) and 21 s (bands at 21 k-points) on 4 vCPUs (Intel Xeon).", "Together these used 9.9 vCPU-minutes."]}}